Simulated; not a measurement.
{"formula": "Ti4MnRu3", "space_group": "P4/mmm", "property": "magnetocrystalline anisotropy and orbital moments", "method": {"name": "r²SCAN with spin–orbit coupling, in the projected form, by second variation, summed by tetrahedra", "program": "dft", "known_error": "On 20 ferromagnetic metals in our tests, given their measured structures and orders, it had the measured easy direction for 16 and the anisotropy constant within a factor of two for 10, but another order can reverse its sign. r²SCAN has no unique form for spins that can tilt. On 60 random magnets with small cells, in the DFT code but with smearing, older PAW data and coarser k-meshes, the spin–orbit part in its multicollinear form, which we trust less, differed from the projected form's by a median of 21%, and had the other sign for 6. In the projected form, second variation came within 10% of self-consistent runs for 56 of the 58 of those that had both."}, "notes": ["The anisotropy is for 0 K, and includes the dipolar energy. We haven't tested the orbital moments against measurements.", "An element's sites are numbered as they come in the structure.", "The remaining notes are on the crystal's structure and ground state.", "r²SCAN can give a metal moments that are too large, or that the real one lacks, and can choose the wrong order."], "caution": "The crystal's structure or ground state is in some doubt; see the notes after the results.", "values": {"anisotropy_constant_MJ_per_m3": -0.2, "anisotropy_energy_meV_per_magnetic_atom": -0.15, "easy_plane_at_right_angles_to": "c", "direction_is_clear_of_the_k_point_error": true, "spin_magnetisation_T": 0.11, "orbital_moments_μB": {"spins along c": {"Ti1": -0.006, "Mn": 0.012, "Ru1": 0.001, "Ru2": 0.007}, "spins along a": {"Ti1": -0.011, "Mn": 0.014, "Ru1": 0.002, "Ru2": 0.006}}}, "structure": {"cell": {"a": 3.058, "c": 12.287}, "sites": [["Ti", "2g", 0, 0, 0.1259], ["Ti", "2g", 0, 0, 0.3748], ["Mn", "1c", 0.5, 0.5, 0], ["Ru", "1d", 0.5, 0.5, 0.5], ["Ru", "2h", 0.5, 0.5, 0.2503]], "relaxed_in": "r²SCAN", "starting_structure": "a calculated one from the Alexandria database"}, "ground_state": {"method": "r²SCAN", "program": "dft", "energy_above_hull_meV_per_atom": 5, "magnetic_order": "ferrimagnetic", "kind_of_order_is_decided_in_this_method": false}, "notes_on_the_results": {"notes": ["Spin–orbit coupling is added to the collinear state by second variation. In r²SCAN the spin moments within atomic spheres are Ti1 −0.58, Ti2 −0.04, Mn 2.62, Ru2 0.09 μB. The magnetic atoms are taken to be those of Mn.", "The spins lie in the plane at right angles to c. Along c they cost 0.145 meV per magnetic atom more, so K = −0.202 MJ/m³, to within about 0.032 from the k-points and how they are summed.", "In meV per magnetic atom, the energy along a less that along c is made of −0.102 from spin–orbit coupling in second variation with smearing, −0.005 from removing the smearing and −0.038 from the dipolar fields between the atoms (without a sample's shape). Half the change in each element's spin–orbit energy is Ti −0.020, Mn −0.080, Ru −0.003. That splits what two elements cause together equally between them, and would add up to the first part if second order were exact.", "Orbital moments are means over a site's atoms, projected on orthogonalised (Löwdin) atomic orbitals, in second variation, and positive where parallel to the atom's spin.", "The anisotropy field 2|K|/M would be 4.6 T, but no field, magnetic hardness or energy product is given as a value where μ₀M is under 0.2 T.", "The dipolar part is summed over the spin density of the run without spin–orbit coupling. It leaves out each atom's field on itself, taking an atom to be all the points that lie nearest to it. With touching spheres as the atoms, it would be −0.036 meV per magnetic atom, in place of −0.038.", "In its projected form, r²SCAN sees the spin density only along the direction that is being tested, so a tilt of the spins away from that direction has no exchange field.", "The finest k-mesh has 3,456 points. The directions' energies are summed on it by tetrahedra, which have no smearing but converge more slowly with the k-mesh. The density, the spin and orbital moments and the elements' shares have a Gaussian smearing of 0.1 eV. The PAW data and the cutoff, of 528 eV, are the defaults of the DFT code.", "The remaining notes are on the crystal's structure and ground state.", "The magnetic order is undecided, since the lowest states are too close to rank with confidence."]}, "run_times": {"this_property": ["r²SCAN single point (8 atoms, 432 k-points, spin-polarised): 13 s on 4 vCPUs (Intel Xeon).", "NumPy and SciPy, dipolar sum over the spin density: 2 s on 4 vCPUs (Intel Xeon).", "r²SCAN single point with force-theorem magnetic anisotropy, continued from the converged state (8 atoms, 432 k-points, 3,456-point k-mesh for the non-self-consistent bands, spin-polarised): 2.1 min on 4 vCPUs (Intel Xeon).", "Together these used 9.5 vCPU-minutes."]}}